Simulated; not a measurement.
{"formula": "LiSrBO3", "space_group": "P2_1/c", "property": "dielectric response", "method": {"name": "r²SCAN perturbation theory, at 0 K", "program": "dft", "known_error": "In our tests against measurements, in r²SCAN, electronic permittivities of main-group and closed-shell compounds were typically 4% too high (65 crystals), and static ones under 20 were 4% off (85, mostly measured at room temperature)."}, "notes": ["The indices and the reflectance, at normal incidence, hold well below the gap and above the vibrations, and the polarisability is by Clausius and Mossotti's relation. A single permittivity is a mean over directions, and the single index and the reflectance follow from the mean electronic permittivity. The principal indices are listed lowest first, and the birefringence is their spread.", "Tensors have x along a and y in the plane of a and b, and a Born tensor is that of the atom at its site's listed position, with a row for each direction of the field. An element's sites are numbered in the structure's order.", "The listed frequencies are harmonic, at Γ and transverse, with each degenerate set given once. Stability away from Γ wasn't calculated.", "The remaining notes are on the crystal's structure and ground state.", "The gap in r²SCAN is typically 20 to 30% too narrow, by our tests."], "values": {"static_permittivity": 8.45, "electronic_permittivity": 2.8, "ionic_permittivity": 5.65, "refractive_index": 1.67, "principal_refractive_indices": [1.628, 1.678, 1.708], "birefringence": 0.08, "reflectance_below_the_gap": 0.063, "electronic_polarisability_Å3_per_formula_unit": 6.27, "static_permittivity_tensor": [[8.19, 0, 0.82], [0, 7.6, 0], [0.82, 0, 9.55]], "electronic_permittivity_tensor": [[2.67, 0, 0.06], [0, 2.82, 0], [0.06, 0, 2.9]], "born_charges_e": [{"site": "Li", "mean": 0.98, "tensor": [[1.02, 0.09, 0.04], [0.1, 0.95, 0.15], [0.02, 0.15, 0.98]]}, {"site": "Sr", "mean": 2.49, "tensor": [[2.36, 0.11, 0.09], [0.05, 2.56, -0.02], [0.14, -0.06, 2.55]]}, {"site": "B", "mean": 1.9, "tensor": [[0.99, 0.87, 0.29], [0.94, 2.1, -0.13], [0.23, -0.11, 2.61]]}, {"site": "O1", "mean": -1.78, "tensor": [[-1.39, -0.06, -0.37], [-0.1, -1.42, -0.09], [-0.32, -0.1, -2.54]]}, {"site": "O2", "mean": -1.78, "tensor": [[-1.39, 0.3, 0.04], [0.33, -2.02, -0.4], [0.04, -0.41, -1.93]]}, {"site": "O3", "mean": -1.81, "tensor": [[-1.59, 0.45, -0.09], [0.44, -2.17, 0.22], [-0.11, 0.22, -1.68]]}], "infrared_active_frequencies_cm-1": [91, 136, 148, 161, 172, 185, 195, 205, 215, 224, 241, 258, 264, 296, 307, 332, 348, 455, 461, 485, 488, 596, 601, 606, 616, 757, 757, 923, 924, 1228, 1242, 1276, 1280], "permittivity_that_each_adds": [0.01, 0.11, 0.46, 0.88, 0.26, 0.16, 1.26, 0.12, 0.1, 0.36, 0.45, 0.03, 0.04, 0.05, 0.08, 0.05, 0.23, 0.08, 0.28, 0.2, 0.0, 0.0, 0.0, 0.0, 0.0, 0.02, 0.04, 0.0, 0.0, 0.19, 0.0, 0.13, 0.03], "other_optical_frequencies_cm-1": [96, 105, 120, 140, 144, 158, 173, 183, 202, 204, 209, 234, 250, 251, 270, 273, 303, 305, 349, 363, 451, 453, 470, 483, 594, 606, 614, 621, 766, 773, 927, 927, 1231, 1261, 1274, 1311], "highest_polar_longitudinal_frequency_cm-1": 1366}, "structure": {"cell": {"a": 6.478, "b": 6.699, "c": 7.682, "beta": 122.64}, "sites": [["Li", "4e", 0.0915, 0.0918, 0.1937], ["Sr", "4e", 0.3347, 0.6238, 0.135], ["B", "4e", 0.2359, 0.135, 0.9256], ["O", "4e", 0.0582, 0.1123, 0.7168], ["O", "4e", 0.2574, 0.5098, 0.5621], ["O", "4e", 0.3851, 0.1997, 0.4924]], "relaxed_in": "r²SCAN", "starting_structure": "a measured one from the Crystallography Open Database"}, "ground_state": {"method": "r²SCAN", "program": "dft", "energy_above_hull_meV_per_atom": 0, "magnetic_order": "none"}, "notes_on_the_results": {"notes": ["Of the 5.65 that the ions add to the mean permittivity, 1.26 comes from the vibration at 195 cm⁻¹ (kinetic energy 62% O and 29% Sr), 0.88 from that at 161 cm⁻¹ (53% Sr and 37% O) and 0.46 from that at 148 cm⁻¹ (69% Sr and 25% O). The lowest vibration that adds 0.1 or more is at 136 cm⁻¹ (82% Sr and 13% O), and adds 0.11. The polar vibrations' mean frequency, weighted by what each adds and taken over inverse squares, is 204 cm⁻¹.", "The lowest optical vibration's kinetic energy is 76% Sr and 22% O, and the highest one's 73% B and 27% O.", "The structure's symmetry forbids piezoelectricity."]}, "run_times": {"this_property": ["r²SCAN DFPT Γ-point phonons, permittivity and Born charges with their ground state (24 atoms, 36 k-points, further k-points of its own for the field's response): 41 s on 16 vCPUs (AMD EPYC)."]}}